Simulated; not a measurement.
{"formula": "PuPd6Au", "space_group": "P4/mmm", "property": "plasma frequency and Fermi velocity", "method": {"name": "r²SCAN", "program": "The DFT code and BoltzTraP2 26.3.1", "known_error": "In our tests on 28 metals, its plasma frequencies missed the measured ones by 13% in the median and were mostly too high, most of all in the magnets Fe and FeSn, at 1.7 and 2.6 times the measured."}, "notes": ["BoltzTraP2 interpolated the bands from 1296 irreducible k-points. The sums over the Fermi surface are at 300 K, without spin–orbit coupling. The plasma frequency is Drude's, unscreened. All electrons are taken to have one mean free path λ, which isn't calculated. Correlations that make electrons heavier are left out.", "In reality an actinide's 5f bands are much changed by spin–orbit coupling and by correlation, which are left out, so these figures are only a rough guide wherever those bands reach the Fermi level.", "These are the figures of the magnetic order that is given, and can change much with that order.", "The remaining notes are on the crystal's structure and ground state.", "A partly filled 5f shell has several states in r²SCAN, and a calculation can end in one that is up to 0.1 eV per atom above the lowest, with another gap and another ranking of the magnetic orders. In our tests, r²SCAN's volumes for metals with moments on plutonium ran from 6% too small to 10% too large.", "The ground state's moments on plutonium are the spins alone, without the orbital moments that spin–orbit coupling brings. The real moments on plutonium, and their order, may be quite different, and in many such metals they vanish.", "DFT can miss strong correlation in the 5f bands of plutonium, so the real states at the Fermi level may be quite different.", "r²SCAN can give a metal moments that are too large, or that the real one lacks, and can choose the wrong order."], "caution": "The crystal's structure or ground state is in some doubt; see the notes after the results.", "structure": {"cell": {"a": 5.672, "c": 4.088}, "sites": [["Pu", "1a", 0, 0, 0], ["Pd", "2f", 0, 0.5, 0], ["Pd", "4k", 0.2507, 0.2507, 0.5], ["Au", "1c", 0.5, 0.5, 0]], "relaxed_in": "r²SCAN", "starting_structure": "a calculated one from the Alexandria database"}, "values": {"plasma_frequency_eV": 4.16, "rms_fermi_velocity_1e5_m_per_s": 5.89, "resistivity_times_mean_free_path_1e-16_ohm_m2": 18.6, "lowest_plasma_frequency_eV": 3.56, "highest_plasma_frequency_eV": 4.43, "resistivity_times_mean_free_path_along_best_axis_1e-16_ohm_m2": 17.3, "resistivity_times_mean_free_path_along_worst_axis_1e-16_ohm_m2": 22.2}, "ground_state": {"method": "r²SCAN", "program": "dft", "energy_above_hull_meV_per_atom": 0, "magnetic_order": "antiferromagnetic"}, "notes_on_the_results": {"notes": ["The plasma frequency is 4.43 eV in the ab plane and 3.56 along c, with a root mean square of 4.16. On their own k-mesh, these sums have 0.31 states per eV and atom at the Fermi level.", "The resistivity times λ is 17.3 × 10⁻¹⁶ Ω m² in the ab plane and 22.2 along c, with a harmonic mean of 18.6.", "The remaining notes are on the crystal's structure and ground state.", "Spin–orbit coupling takes the ground state's density of states at the Fermi level from 0.35 to 0.65 per eV per atom. So large a change may come from a sharp peak, and is then unreliable."]}, "run_times": {"this_property": ["r²SCAN single point with band energies, 18 runs (16 atoms, 324 k-points, spin-polarised): from 35 s (bands at 42 k-points) to 2.4 min (bands at 269 k-points) on 16 vCPUs, summing to 18 min.", "BoltzTraP2, band interpolation and Boltzmann transport, 5 runs (16 atoms, 22 bands): from 7 s (42 irreducible k-points) to 26 s (1,296 irreducible k-points) on 4 vCPUs (AMD EPYC), summing to 57 s.", "Together these used 4.9 vCPU-hours."]}}